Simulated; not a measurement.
{"formula": "MnSe2", "space_group": "Pa-3", "property": "surface energy and band edges", "of": {"face": "(1 1 0)", "termination": "Se, with Mn2Se2 at 1.29 Å beneath it as cut"}, "method": {"name": "r²SCAN on a slab", "program": "dft"}, "notes": ["The cut isn't flat, but goes round some atoms.", "The cut breaks 10.3 Mn–Se (2.68 to 2.71 Å) and 3.4 Se–Se (2.39 Å) bonds per nm², for the two new faces together.", "The slab is bare and stoichiometric. A learned potential (PET-OMat) chose its cut and starting positions, from which r²SCAN relaxed it.", "The remaining notes are on the crystal's structure and ground state.", "A real form can lie above another if it is made at high pressure or temperature. DFT can also misrank two forms, as r²SCAN puts rutile above anatase, and hcp Co above bcc.", "r²SCAN can choose the wrong magnetic order, or give one to a crystal that really has none."], "caution": "The crystal's structure or ground state is in some doubt; see the notes after the results.", "structure": {"cell": {"a": 6.407}, "sites": [["Mn", "4a", 0, 0, 0], ["Se", "8c", 0.3924, 0.3924, 0.3924]], "relaxed_in": "r²SCAN", "starting_structure": "a measured one from the Crystallography Open Database", "slab": {"atoms": 72, "thickness_A": 13.6, "surface_cell": {"a": 9.06, "b": 12.82, "gamma": 90.0}}}, "values": {"surface_energy_J_per_m2": null, "ionisation_energy_eV": null, "electron_affinity_eV": null}, "ground_state": {"method": "r²SCAN", "program": "dft", "energy_above_hull_meV_per_atom": 47, "magnetic_order": "antiferromagnetic"}, "notes_on_the_results": {"notes": ["The slab, or the cell that it's set against, may not have kept the crystal's state of spins and orbitals, since the slab has under a quarter of that cell's gap. More than 3.5 Å below the face, neighbouring atoms move 0.5 Å against each other as the slab relaxes, so it may no longer be a piece of this crystal. So its figures are unreliable, and none is given as a value.", "The remaining notes are on the crystal's structure and ground state.", "The crystal lies 47 meV per atom above another structure of this formula, one from our own calculations in space group P-3m1.", "In rougher runs, whose k-points may differ, another magnetic order lies only 2.6 meV per Mn above the one that is given, and has a gap in r²SCAN that is about 0.4 eV narrower.", "In its magnetic order, a distortion shifts atoms by up to 0.01 Å, which is averaged out in the structure that is given.", "Without a U, the gap in r²SCAN of a compound with moments on an open d shell can be several times too narrow."], "on_the_method": {"known_error": "None applies, since it gives no value."}}, "run_times": {"this_property": ["The learned potential PET-OMat, first guess at the structure, which DFT may not use (24 atoms): 10 s on 4 vCPUs (AMD EPYC).", "The learned potential PET-OMat, screening and relaxations of candidate slabs, 3 runs (at most 96 atoms): from 61 s (1 face) to 4.6 min (8 faces) on 16 vCPUs, summing to 7.1 min.", "r²SCAN relaxation in a fixed cell, 6 runs (spin-polarised, cell with vacuum): from 69 s (24 atoms, 16 k-points, 6 steps) to 11 min (72 atoms, 12 k-points, 7 steps) on 16 vCPUs (AMD EPYC), summing to 26 min.", "r²SCAN relaxation in a fixed cell (120 atoms, 12 k-points, spin-polarised, cell with vacuum, 7 steps): 9.3 min on 32 vCPUs (AMD EPYC).", "r²SCAN single point, 9 runs (spin-polarised): from 18 s (24 atoms, 9 k-points, cell with vacuum) to 7.0 min (72 atoms, 24 k-points, cell with vacuum) on 16 vCPUs (AMD EPYC), summing to 25 min.", "r²SCAN single point (120 atoms, 24 k-points, spin-polarised, cell with vacuum): 9.9 min on 32 vCPUs (Intel Xeon).", "HSE06 single point with band energies (24 atoms, 18 k-points, bands at 5 k-points, spin-polarised): 67 s on 32 vCPUs (AMD EPYC).", "r²SCAN single point with band energies (24 atoms, 18 k-points, bands at 1 k-point, spin-polarised): 28 s on 4 vCPUs (AMD EPYC).", "r²SCAN single point with band energies, 2 runs (spin-polarised): 26 s (24 atoms, 75 k-points, bands at 1 k-point) and 3.1 min (48 atoms, 25 k-points, bands at 16 k-points, cell with vacuum) on 16 vCPUs (AMD EPYC).", "HSE06 single point (72 atoms, 6 k-points, spin-polarised, cell with vacuum): 37 min on 32 vCPUs (Intel Xeon).", "HSE06 single point (24 atoms, 9 k-points, spin-polarised, cell with vacuum): 2.6 min on 16 vCPUs (AMD EPYC).", "Together these used 47 vCPU-hours.", "These runs were for 3 cuts of its faces together."]}}